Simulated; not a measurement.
{"formula": "Zn2BeO3", "space_group": "Imm2", "property": "phonon spectrum", "method": {"name": "harmonic phonons by finite displacements in r²SCAN", "program": "The DFT code for the forces and phonopy 4.13 for the interpolation, with our own scripts for the force constants and sums", "known_error": "In our tests of r²SCAN on insulators without moments, the highest optical frequency at Γ, without any longitudinal shift, was typically 1.3% from the measured one (91 crystals) and the entropy at 298 K 1.2% (62), with nine in ten within about 6 and 4%, but one soft polar mode was 30% too low."}, "notes": ["The force constants are from frozen waves at 12 distinct wavevectors, on a superlattice that is at least 10 Å across.", "The LO–TO splitting is from Born charges and ε∞ found by perturbation theory with r²SCAN.", "The optical frequencies at Γ are without the shift of the longitudinal modes.", "The sums over the modes are given whether or not the crystal survives to each temperature, and leave out anharmonicity and thermal expansion.", "An instability between the calculated wavevectors could be missed, as could a weak one to a uniform strain.", "The Debye temperature is that of a Debye spectrum with the same mean frequency, and can lie far from the usual one, which rests on the sound waves.", "The dispersion's lines are in the reciprocal axes of the conventional cell, and run from Γ up to the wave that doubles the primitive cell. A point with * is interpolated, which is least sure for the lowest branches, and can make a real mode imaginary. At ζ = 0 the longitudinal modes have their shift for that direction.", "Wavevectors q are in the reciprocal axes of the conventional cell. After ≡ comes the shortest equivalent one.", "The remaining notes are on the crystal's structure and ground state.", "The gap of an oxide of Zn, Cd, In or tetravalent Sn in r²SCAN is often half the real one."], "structure": {"cell": {"a": 2.985, "b": 9.104, "c": 4.371}, "sites": [["Zn", "4d", 0, 0.3382, 0], ["Be", "2a", 0, 0, 0.0028], ["O", "2b", 0, 0.5, 0.298], ["O", "4d", 0, 0.1483, 0.2114]], "relaxed_in": "r²SCAN", "starting_structure": "a calculated one from the Alexandria database"}, "values": {"has_imaginary_modes": false, "highest_frequency_cm-1": 883, "optical_frequencies_at_gamma_cm-1": [120, 206, 217, 250, 353, 388, 419, 464, 471, 512, 554, 586, 608, 719, 748], "highest_longitudinal_frequency_at_gamma_cm-1": 883, "frequencies_at_zone_boundary_cm-1": {"q = (0, 0, 1) ≡ (0, 1, 0)": [80, 89, 124, 154, 167, 212, 254, 388, 425, 428, 431, 462, 492, 554, 585, 622, 747, 871], "q = (0, 1/2, 1/2)": [100, 103, 103, 136, 156, 226, 265, 404, 407, 413, 447, 457, 487, 518, 604, 648, 762, 825], "q = (1/2, 0, 1/2)": [102, 119, 152, 176, 214, 220, 403, 408, 469, 484, 503, 512, 548, 567, 571, 639, 680, 751], "q = (1/2, 1/2, 0)": [128, 132, 147, 180, 200, 222, 421, 436, 476, 490, 492, 502, 507, 561, 585, 671, 673, 762]}, "dispersion_cm-1": {"(ζ, 0, 0)": {"ζ = 0": [0, 0, 0, 120, 206, 217, 278, 353, 388, 430, 464, 512, 554, 586, 608, 693, 719, 748], "ζ = 1/4*": [68, 114, 153, 154, 191, 204, 361, 375, 419, 478, 480, 529, 542, 576, 579, 671, 709, 743], "ζ = 1/2": [108, 143, 150, 180, 196, 226, 414, 436, 482, 484, 499, 501, 509, 562, 579, 661, 687, 759], "ζ = 3/4*": [112, 123, 141, 171, 180, 215, 349, 409, 428, 453, 483, 495, 547, 553, 571, 622, 726, 818], "ζ = 1": [80, 89, 124, 154, 167, 212, 254, 388, 425, 428, 431, 462, 492, 554, 585, 622, 747, 871]}, "(0, ζ, 0)": {"ζ = 0": [0, 0, 0, 120, 206, 219, 250, 388, 419, 428, 464, 471, 522, 554, 589, 608, 719, 883], "ζ = 1/4*": [23, 41, 69, 117, 200, 216, 251, 392, 419, 423, 455, 478, 511, 561, 584, 611, 723, 881], "ζ = 1/2": [45, 78, 111, 129, 183, 208, 252, 401, 413, 421, 445, 486, 492, 567, 577, 616, 733, 878], "ζ = 3/4*": [66, 100, 109, 164, 164, 205, 253, 395, 419, 423, 435, 473, 491, 558, 582, 620, 743, 873], "ζ = 1": [80, 89, 124, 154, 167, 212, 254, 388, 425, 428, 431, 462, 492, 554, 585, 622, 747, 871]}, "(0, 0, ζ)": {"ζ = 0": [0, 0, 0, 120, 207, 217, 250, 353, 419, 458, 464, 471, 512, 562, 586, 623, 748, 843], "ζ = 1/4*": [55, 75, 115, 122, 184, 193, 257, 373, 412, 439, 458, 479, 488, 550, 592, 635, 756, 834], "ζ = 1/2": [99, 101, 102, 144, 148, 227, 265, 403, 407, 412, 447, 454, 487, 532, 587, 648, 783, 811], "ζ = 3/4*": [90, 90, 96, 132, 170, 241, 261, 397, 416, 419, 435, 457, 491, 543, 568, 645, 776, 836], "ζ = 1": [80, 89, 124, 154, 167, 212, 254, 388, 425, 428, 431, 462, 492, 554, 585, 622, 747, 871]}}, "density_of_states": {"bin_width_cm-1": 50, "percent_of_modes": [0, 4, 14, 9, 7, 2, 1, 4, 11, 13, 9, 10, 5, 2, 3, 5, 2, 0]}, "mean_frequency_cm-1": 407, "mean_frequency_by_element_cm-1": {"Zn": 193, "Be": 603, "O": 485}, "debye_temperature_of_the_mean_frequency_K": 781, "widest_gap_cm-1": 0, "zero_point_energy_meV_per_atom": 75.7, "vibrational_free_energy_meV_per_atom": {"50 K": 76, "100 K": 74, "200 K": 67, "298 K": 53, "600 K": -25, "1000 K": -181}, "vibrational_entropy_J_per_K_mol_atoms": {"50 K": 1.0, "100 K": 4.0, "200 K": 10.7, "298 K": 16.9, "600 K": 31.3, "1000 K": 43.3}, "isochoric_heat_capacity_J_per_K_mol_atoms": {"50 K": 2.5, "100 K": 6.5, "200 K": 13.4, "298 K": 17.8, "600 K": 22.7, "1000 K": 24.1}, "isochoric_specific_heat_at_298_K_J_per_g_K": 0.569, "mean_on_site_force_constant_N_per_m": {"Zn": 194, "Be": 209, "O": 241}, "rms_displacement_along_one_axis_at_298_K_Å": {"Zn": 0.079, "Be": 0.078, "O": 0.074}, "rms_displacement_along_one_axis_at_0_K_Å": {"Zn": 0.041, "Be": 0.06, "O": 0.051}, "rms_displacement_by_axis_at_298_K_Å": {"Zn": {"a": 0.081, "b": 0.078, "c": 0.077}, "Be": {"a": 0.085, "b": 0.073, "c": 0.075}, "O": {"a": 0.077, "b": 0.072, "c": 0.074}}}, "ground_state": {"method": "r²SCAN", "program": "dft", "energy_above_hull_meV_per_atom": 64, "magnetic_order": "none"}, "notes_on_the_results": {"notes": ["The zone's boundary is listed only where a wave doubles the cell. The softest mode there has 72% of its kinetic energy on Zn and 23% on O, and moves the atoms mostly along a.", "The spectrum has no gap wider than 6 cm⁻¹."]}, "run_times": {"this_property": ["r²SCAN single point, 13 runs (6 atoms, 512 k-points): 12 to 16 s each on 4 vCPUs (AMD EPYC), summing to 3.2 min.", "r²SCAN single point, 97 runs: from 8 s (12 atoms, 256 k-points) to 26 s (24 atoms, 128 k-points) on 16 vCPUs (AMD EPYC), summing to 24 min.", "r²SCAN DFPT permittivity and Born charges with their ground state (6 atoms, 243 k-points, further k-points of its own for the field's response): 22 s on 4 vCPUs (AMD EPYC).", "phonopy, phonon spectrum and thermal properties from given force constants (6 atoms): 3 s on 4 vCPUs (AMD EPYC).", "phonopy, phonon density of states from given force constants (6 atoms): 2 s on 4 vCPUs (AMD EPYC).", "phonopy, phonon dispersion from given force constants (6 atoms): 2 s on 4 vCPUs (AMD EPYC).", "Together these used 6.6 vCPU-hours."]}}